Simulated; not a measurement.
{"formula": "Ba2Pd4Ge3As", "space_group": "P-4m2", "property": "relaxed structure and formation energy", "method": {"name": "r²SCAN", "program": "dft", "known_error": "On alloys and other crystals with few anions or none in our tests, it missed measured formation enthalpies by 0.05 eV per atom and volumes by 1.5% on average. Its competing phases and elements may have used any of our builds. Put on one zero, their energies agreed within 0.13 meV per atom in nine of ten, but about one magnetic run in fifty ended in another state."}, "notes": ["A learned potential took the relaxation's first steps, and DFT finished it. No distortion of lower symmetry was looked for, except any that an order of spins or orbitals brings, so the crystal may be unstable against one.", "The hull is built from a list of measured and predicted phases of these elements, in the same method. Most of those were relaxed by a learned potential and then loosely by DFT, which in a few left the potential's cell as it was.", "In our tests the cohesive energies of 22 transition metals missed by 0.4 eV per atom on average, and a compound carries its elements' errors in proportion.", "The states at the Fermi level are averaged over about 0.1 eV.", "A label such as Pd1 counts that element's sites, in the structure's order.", "Our list of phases has no other structure of this formula, so none was compared."], "values": {"formation_energy_eV_per_atom": -0.716, "energy_above_hull_meV_per_atom": 65, "cohesive_energy_eV_per_atom": 4.21, "band_gap_eV": 0.0, "states_at_fermi_level_per_eV_per_atom": 0.48, "unenhanced_sommerfeld_coefficient_mJ_per_K2_per_mol_of_atoms": 1.13, "density_g_per_cm3": 7.78, "volume_Å3_per_atom": 21.19, "magnetic_order": "none", "dimensions_of_bonding": 3, "is_polar": false, "nearest_neighbours_Å": {"Pd–Ge": 2.56, "Pd–As": 2.6, "Ba–Ge": 3.37}, "neighbours": {"Ba": "7 Ge (2 at 3.37, 4 at 3.54 and 1 at 3.75 Å), 2 As at 3.37 Å and 9 Pd (8 at 3.46 and 1 at 3.71 Å)", "Pd1 and Pd2": "4 Ge at 2.56 Å, 4 Pd at 3.23 Å and 4 Ba at 3.46 Å", "Pd3": "3 Ge (2 at 2.60 and 1 at 2.69 Å), 2 As at 2.60 Å and 4 Ba at 3.46 Å", "Ge1": "4 Pd at 2.60 Å and 4 Ba at 3.37 Å", "Ge2": "5 Pd (4 at 2.56 and 1 at 2.69 Å) and 5 Ba (4 at 3.54 and 1 at 3.75 Å)", "As": "4 Pd at 2.60 Å and 4 Ba at 3.37 Å"}, "shortest_distances_of_other_pairs_Å": {"Ge–Ge": 3.97}, "lowest_mixture_of_other_formulas": [{"formula": "BaPd5Ge3", "space_group": "Cmcm", "share_of_atoms": 0.45, "formation_energy_eV_per_atom": -0.649, "structure_is_from": "Alexandria"}, {"formula": "BaPd2Ge2", "space_group": "Cmcm", "share_of_atoms": 0.25, "formation_energy_eV_per_atom": -0.717, "structure_is_from": "Alexandria"}, {"formula": "Ba4GeAs4", "space_group": "P-43n", "share_of_atoms": 0.225, "formation_energy_eV_per_atom": -1.202, "structure_is_from": "the Materials Project"}, {"formula": "Pd2Ge", "space_group": "P-62m", "share_of_atoms": 0.075, "formation_energy_eV_per_atom": -0.522, "structure_is_from": "the Materials Project"}], "energy_above_that_mixture_meV_per_atom": 65}, "structure": {"cell": {"a": 4.568, "c": 10.153}, "sites": [["Ba", "2g", 0, 0.5, 0.256], ["Pd", "1a", 0, 0, 0], ["Pd", "1b", 0.5, 0.5, 0], ["Pd", "2g", 0, 0.5, 0.6214], ["Ge", "1c", 0.5, 0.5, 0.5], ["Ge", "2g", 0, 0.5, 0.8865], ["As", "1d", 0, 0, 0.5]], "relaxed_in": "r²SCAN", "before_relaxation": {"source": "a calculated one from the Alexandria database", "space_group": "P-4m2", "cell": {"a": 4.572, "c": 10.363}, "sites": [["Ba", "2g", 0, 0.5, 0.2547], ["Pd", "1a", 0, 0, 0], ["Pd", "1b", 0.5, 0.5, 0], ["Pd", "2g", 0, 0.5, 0.6237], ["Ge", "1c", 0.5, 0.5, 0.5], ["Ge", "2g", 0, 0.5, 0.8842], ["As", "1d", 0, 0, 0.5]]}}, "notes_on_the_results": {"notes": ["The formation energy is relative to bcc Ba, fcc Pd (ferromagnetic in r²SCAN, unlike the real metal; the moments lower that metal by about 10 meV per Pd atom), diamond Ge and black As (not its usual form).", "No lower state came from starting with parallel or opposed spins."]}, "run_times": {"relaxation_and_ground_state": ["The learned potential PET-MAD, first guess at the structure, which DFT may not use (10 atoms): 10 s on 4 vCPUs (AMD EPYC).", "r²SCAN single point, 11 runs: from 13 s (10 atoms, 144 k-points, light settings) to 41 s (20 atoms, 72 k-points, spin-polarised, light settings) on 4 vCPUs (AMD EPYC), summing to 4.6 min.", "r²SCAN single point (20 atoms, 72 k-points, spin-polarised, light settings): 27 s on 16 vCPUs (AMD EPYC).", "r²SCAN relaxation, 2 runs (10 atoms): 9 s (192 k-points, 6 steps) and 19 s (432 k-points, 5 steps) on 16 vCPUs (AMD EPYC).", "r²SCAN single point with band energies (10 atoms, 216 k-points, bands at 121 k-points): 18 s on 16 vCPUs (AMD EPYC).", "Together these used 38 vCPU-minutes."]}}